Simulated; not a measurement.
{"formula": "Li2ZnGe", "space_group": "F-43m", "property": "formation and cohesive energy", "units": {"formation energy": "eV per atom", "cohesive energy": "eV per atom"}, "notes": ["The measured volume is a single paper's, mostly at room temperature, and other papers' can differ from it by 1 or 2%.", "These energies are for 0 K, without zero-point motion, and without spin–orbit coupling unless their method names it.", "The starting structure is a measured one from the Crystallography Open Database, with 4 atoms in the primitive cell.", "A method without structure_from relaxed the crystal itself. Its time sums all of its runs on this crystal, with any search of magnetic orders. A method with structure_from starts from that ground state, whose runs its time leaves out, and so does one with relaxed_again_from, which then relaxes the crystal by its own method. Runs on elements and free atoms, which many crystals share, are mostly left out too. Machines differ, so like runs' times can differ severalfold. K-points are counted before symmetry."], "calculated": {"the local density approximation": [{"method": "LDA", "program": "our DFT code", "notes": ["Its PAW files were made for PBE, and in tests two programs' LDA formation energies typically differed by 0.01 eV per atom, and by 0.02 in oxides."], "values": {"formation energy": -0.382}, "volume_above_measured_percent": -6.6, "vCPU_hours": 0.029, "longest_run": "Our DFT code, LDA relaxation (4 atoms, 16×16×16 k-mesh, 4 steps): 6 s on 4 vCPUs (AMD EPYC)"}], "GGAs": [{"method": "AM05", "program": "VASP 6.6.1", "values": {"formation energy": -0.314}, "volume_above_measured_percent": -1.7}, {"method": "BLYP", "program": "our DFT code", "values": {"formation energy": -0.348}, "volume_above_measured_percent": 8.4, "vCPU_hours": 0.041, "longest_run": "Our DFT code, BLYP single point (4 atoms, 8×8×8 k-mesh, spin-polarised, light settings): 8 s on 4 vCPUs (AMD EPYC)"}, {"method": "PBE", "program": "VASP 6.6.1", "values": {"formation energy": -0.332}, "volume_above_measured_percent": 2.7}, {"method": "PBE", "program": "our DFT code", "values": {"formation energy": -0.331}, "volume_above_measured_percent": 2.6, "vCPU_hours": 0.034, "longest_run": "Our DFT code, PBE relaxation (4 atoms, 15×15×15 k-mesh, 4 steps): 6 s on 4 vCPUs (AMD EPYC)"}, {"method": "PBEsol", "program": "our DFT code", "values": {"formation energy": -0.344}, "volume_above_measured_percent": -2.0, "vCPU_hours": 0.029, "longest_run": "Our DFT code, PBEsol relaxation (4 atoms, 16×16×16 k-mesh, 4 steps): 6 s on 4 vCPUs (AMD EPYC)"}, {"method": "PBEsol", "program": "VASP 6.6.1", "values": {"formation energy": -0.346}, "volume_above_measured_percent": -1.9}, {"method": "revPBE", "program": "our DFT code", "values": {"formation energy": -0.31}, "volume_above_measured_percent": 6.1, "vCPU_hours": 0.039, "longest_run": "Our DFT code, revPBE single point with band energies (4 atoms, 9×9×9 k-mesh, bands at 132 k-points): 7 s on 4 vCPUs (AMD EPYC)"}, {"method": "RPBE", "program": "our DFT code", "values": {"formation energy": -0.307}, "volume_above_measured_percent": 6.9, "vCPU_hours": 0.032, "longest_run": "Our DFT code, RPBE relaxation (4 atoms, 15×15×15 k-mesh, 4 steps): 5 s on 4 vCPUs (AMD EPYC)"}], "GGAs with dispersion forces": [{"method": "BEEF-vdW", "program": "VASP 6.6.1", "values": {"formation energy": -0.306}, "volume_above_measured_percent": 4.2}, {"method": "optB86b-vdW", "program": "VASP 6.6.1", "values": {"formation energy": -0.341}, "volume_above_measured_percent": 0.3}, {"method": "optB88-vdW", "program": "VASP 6.6.1", "values": {"formation energy": -0.358}, "volume_above_measured_percent": 2.0}, {"method": "PBE+D3", "program": "our DFT code", "values": {"formation energy": -0.397}, "volume_above_measured_percent": -4.7, "vCPU_hours": 0.029, "longest_run": "Our DFT code, PBE+D3 relaxation (4 atoms, 16×16×16 k-mesh, 4 steps): 6 s on 4 vCPUs (AMD EPYC)"}, {"method": "rev-vdW-DF2", "program": "VASP 6.6.1", "values": {"formation energy": -0.343}, "volume_above_measured_percent": 0.8}, {"method": "revPBE+D3", "program": "our DFT code", "values": {"formation energy": -0.439}, "volume_above_measured_percent": -8.2, "vCPU_hours": 0.029, "longest_run": "Our DFT code, revPBE+D3 relaxation (4 atoms, 16×16×16 k-mesh, 4 steps): 5 s on 4 vCPUs (AMD EPYC)"}, {"method": "rVV10", "program": "VASP 6.6.1", "values": {"formation energy": -0.313}, "volume_above_measured_percent": 4.8}, {"method": "vdW-DF-cx", "program": "VASP 6.6.1", "values": {"formation energy": -0.33}, "volume_above_measured_percent": 0.0}, {"method": "vdW-DF2", "program": "VASP 6.6.1", "values": {"formation energy": -0.311}, "volume_above_measured_percent": 12.7}, {"method": "vdW-DF3-opt2", "program": "VASP 6.6.1", "values": {"formation energy": -0.348}, "volume_above_measured_percent": 0.0}], "meta-GGAs": [{"method": "LAK", "program": "VASP 6.6.1", "values": {"formation energy": -0.287}, "volume_above_measured_percent": 1.7}, {"method": "MS2", "program": "VASP 6.6.1", "values": {"formation energy": -0.318}, "volume_above_measured_percent": -2.7}, {"method": "r²SCAN", "program": "our DFT code", "values": {"formation energy": -0.361, "cohesive energy": 2.49}, "volume_above_measured_percent": -0.8, "vCPU_hours": 0.024, "longest_run": "Our DFT code, r²SCAN single point (4 atoms, 6×6×6 k-mesh, spin-polarised): 3 s on 4 vCPUs (AMD EPYC)"}, {"method": "r²SCAN", "program": "VASP 6.6.1", "values": {"formation energy": -0.363, "cohesive energy": 2.48}, "volume_above_measured_percent": -0.9}, {"method": "r²SCAN", "program": "ABINIT 10.8.3", "values": {"formation energy": -0.361}, "volume_above_measured_percent": -0.7}, {"method": "r²SCAN+D3", "program": "our DFT code", "values": {"formation energy": -0.394}, "volume_above_measured_percent": -3.9, "vCPU_hours": 0.027, "longest_run": "Our DFT code, r²SCAN+D3 single point (4 atoms, 6×6×6 k-mesh, spin-polarised): 3 s on 4 vCPUs (AMD EPYC)"}, {"method": "r²SCAN+D4", "program": "our DFT code", "values": {"formation energy": -0.359}, "volume_above_measured_percent": -1.9, "vCPU_hours": 0.027, "longest_run": "Our DFT code, r²SCAN+D4 single point (4 atoms, 6×6×6 k-mesh, spin-polarised): 3 s on 4 vCPUs (AMD EPYC)"}, {"method": "r²SCAN+rVV10", "program": "our DFT code", "values": {"formation energy": -0.357, "cohesive energy": 2.6}, "volume_above_measured_percent": -1.8, "vCPU_hours": 0.027, "longest_run": "Our DFT code, r²SCAN+rVV10 single point with band energies (4 atoms, 7×7×7 k-mesh, bands at 84 k-points): 4 s on 4 vCPUs (AMD EPYC)"}, {"method": "SCAN", "program": "VASP 6.6.1", "values": {"formation energy": -0.364}, "volume_above_measured_percent": -1.9}], "hybrid functionals": [{"method": "B3LYP", "program": "our DFT code", "values": {"formation energy": -0.38}, "volume_above_measured_percent": 3.9, "vCPU_hours": 0.18, "longest_run": "Our DFT code, B3LYP single point with band energies (4 atoms, 6×6×6 k-mesh, bands at 1 k-point): 19 s on 16 vCPUs (AMD EPYC)"}, {"method": "HSE06", "program": "our DFT code", "values": {"formation energy": -0.357}, "volume_above_measured_percent": 0.2, "vCPU_hours": 0.09, "longest_run": "Our DFT code, HSE06 single point with band energies (4 atoms, 7×7×7 k-mesh, bands at 3 k-points): 7 s on 16 vCPUs (AMD EPYC)"}, {"method": "HSE06", "program": "VASP 6.6.1", "values": {"formation energy": -0.354}, "volume_above_measured_percent": 0.2}, {"method": "HSE06+D3", "program": "our DFT code", "values": {"formation energy": -0.447}, "volume_above_measured_percent": -7.8, "vCPU_hours": 0.16, "longest_run": "Our DFT code, HSE06 single point with band energies (4 atoms, 7×7×7 k-mesh, bands at 5 k-points): 20 s on 16 vCPUs (AMD EPYC)"}, {"method": "HSEsol", "program": "our DFT code", "values": {"formation energy": -0.365}, "volume_above_measured_percent": -2.6, "vCPU_hours": 0.39, "longest_run": "Our DFT code, HSEsol single point with band energies (4 atoms, 7×7×7 k-mesh, bands at 3 k-points): 43 s on 16 vCPUs (AMD EPYC)"}, {"method": "PBE0", "program": "our DFT code", "values": {"formation energy": -0.365}, "volume_above_measured_percent": 0.0, "vCPU_hours": 0.17, "longest_run": "Our DFT code, PBE0 single point with band energies (4 atoms, 7×7×7 k-mesh, bands at 3 k-points): 15 s on 16 vCPUs (Intel Xeon)"}, {"method": "r²SCAN0", "program": "our DFT code", "values": {"formation energy": -0.393}, "volume_above_measured_percent": -1.3, "vCPU_hours": 0.17, "longest_run": "Our DFT code, r²SCAN0 relaxation (4 atoms, 5×5×5 k-mesh, 4 steps): 12 s on 16 vCPUs (AMD EPYC)"}, {"method": "r²SCANh", "program": "our DFT code", "values": {"formation energy": -0.375}, "volume_above_measured_percent": -1.2, "vCPU_hours": 0.18, "longest_run": "Our DFT code, r²SCANh single point (4 atoms, 7×7×7 k-mesh): 15 s on 16 vCPUs (AMD EPYC)"}]}, "without_a_value": [{"methods": ["revTPSS in VASP"], "why": "Our set-up doesn't run it."}, {"methods": ["r²SCAN-L in VASP"], "why": "Our set-up doesn't run it."}, {"methods": ["OFR2 in VASP"], "why": "Our set-up doesn't run it."}]}